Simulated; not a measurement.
{"formula": "C10H6B2N4F4", "space_group": "C2/m", "property": "electric field gradients and quadrupole couplings", "method": {"name": "r²SCAN+rVV10", "program": "dft", "known_error": "In our tests on 74 crystals, 83 quadrupole couplings of various elements lay typically 10% from the measured ones, and within 25% four times in five, though small ones can be far off."}, "notes": ["The gradients are for atoms at rest. Vzz is the tensor's principal value of largest size. A coupling is the size of eQVzz/h, for the isotope's tabulated quadrupole moment Q (Stone, IAEA, INDC(NDS)-0833, 2021). A site's number counts its element's sites in the structure's order.", "Our tests had no ²H, and no ¹⁴N in a molecule. Where water or a CH₃, NH₃ or NH₄ group turns, a measured coupling is an average, and can be far smaller.", "The remaining notes are on the crystal's structure and ground state.", "In a crystal of molecules, the gap in r²SCAN+rVV10 was typically 35 to 45% narrower than by G₀W₀ in our tests."], "values": {"sites": {"C1": {"Vzz_1e21_V_per_m2": -2.45, "asymmetry": 0.24}, "C2": {"Vzz_1e21_V_per_m2": -2.08, "asymmetry": 0.07}, "C3": {"Vzz_1e21_V_per_m2": -0.7, "asymmetry": 0.58}, "C4": {"Vzz_1e21_V_per_m2": -2.69, "asymmetry": 0.55}, "H1": {"Vzz_1e21_V_per_m2": 3.24, "asymmetry": 0.01, "isotope": "2H", "quadrupole_coupling_size_MHz": 0.224, "highest_NQR_line_MHz": 0.169}, "H2": {"Vzz_1e21_V_per_m2": 2.81, "asymmetry": 0.09, "isotope": "2H", "quadrupole_coupling_size_MHz": 0.194, "highest_NQR_line_MHz": 0.15}, "B": {"Vzz_1e21_V_per_m2": 0.172, "asymmetry": 0.36, "Vzz_axis": "at 89° to its shortest bond (to F)", "isotope": "11B", "quadrupole_coupling_size_MHz": 0.169, "highest_NQR_line_MHz": 0.086}, "N": {"Vzz_1e21_V_per_m2": 7.44, "asymmetry": 0.29, "isotope": "14N", "quadrupole_coupling_size_MHz": 3.68, "highest_NQR_line_MHz": 3.02}, "F": {"Vzz_1e21_V_per_m2": 15.0, "asymmetry": 0.05}}}, "structure": {"cell": {"a": 10.778, "b": 9.413, "c": 5.331, "beta": 103.02}, "sites": [["C", "4i", 0.1397, 0, 0.7063], ["C", "4i", 0.2114, 0, 0.5624], ["C", "4i", 0.2952, 0, 0.3944], ["C", "8j", 0.1533, 0.3824, 0.7062], ["H", "4i", 0.0739, 0, 0.8284], ["H", "8j", 0.1666, 0.2704, 0.6791], ["B", "4g", 0, 0.3304, 0], ["N", "8j", 0.0768, 0.428, 0.8541], ["F", "8j", 0.0825, 0.246, 0.1736]], "relaxed_in": "r²SCAN+rVV10", "starting_structure": "a measured one from the Crystallography Open Database"}, "ground_state": {"method": "r²SCAN+rVV10", "program": "dft", "energy_above_hull_meV_per_atom": 389, "magnetic_order": "none"}, "notes_on_the_results": {"notes": ["By Löwdin's projections, B's p orbital along the axis of Vzz holds 0.62 electrons, and the two across it 0.53 each on average. These counts move charge from anions to cations, so they compare only between sites with like neighbours, and to about 0.03 electron. In our tests an imbalance of under 0.2 electron followed the gradient poorly.", "The remaining notes are on the crystal's structure and ground state.", "Its volume ends 6% smaller than in the measured structure from which it began. The calculation leaves out thermal and zero-point expansion."]}, "run_times": {"this_property": ["r²SCAN+rVV10 single point with electric field gradients (26 atoms, 144 k-points): 8 s on 16 vCPUs (AMD EPYC).", "r²SCAN+rVV10 single point (26 atoms, 144 k-points): 10 s on 16 vCPUs (AMD EPYC).", "Together these used 4.8 vCPU-minutes."]}}